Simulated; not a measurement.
{"formula": "La3Y2Sb3", "space_group": "P6_3/mcm", "property": "orbital make-up of the electronic states", "method": {"name": "r²SCAN+rVV10, with Löwdin's projections of the states", "program": "our DFT code", "known_error": "In our tests on 61 crystals, our DFT code and VASP agreed within 0.05 eV on a centre and 1 point on a share nine times in ten, but another choice of orbitals often changes a share by 10 to 60% of itself, and typically moves a centre by 0.1 eV, or by 0.3 for an early metal's d and 0.7 for a metal's p."}, "notes": ["Our DFT code projects the states on free atoms' orbitals, made orthogonal by Löwdin's method, and our own script averages over energy, so counts and shares are approximate.", "A shell's centre is the mean energy of the middle 80% of its filled states, over all its element's atoms, and its marks are the means around their 10% and 90% points. Its count includes its share of the bonds, so a formally empty shell has one too.", "Energies are from the Fermi level, and states are counted down to −12 eV, or −17 for La 5d, Y 4d, Sb 5s and Sb 5p. A shell may have gaps between its marks, so its centre is a mean and needn't be a level. Weight in a distant band can pull a mark far out, and the centre too.", "Densities of states are of both spins, and are converged to about 5%, except beside narrow peaks and in dips. Those at the Fermi level are averaged over about 0.1 eV, so beside a steep edge they take in its tail.", "The rest of the states lies in shells that aren't named, such as most elements' outer s, or in no orbital, as between the atoms. Most metals' empty p shells aren't projected on, so their neighbours' counts and shares take in part of that weight.", "The d shells of La and Y are wide enough to take in part of the neighbours' states, so their weight in the filled states and at the Fermi level can be too high.", "The f shell of La is empty in the free atom, so its count is mixed in from other states, and its weight in the filled states and at the Fermi level depends much on the projection.", "These states are calculated without spin–orbit coupling, which would split Sb 5p."], "caution": "The crystal's structure or ground state is in some doubt; see the notes after the results.", "values": {"filled_shells": {"La 5d": {"electrons_per_atom": 2.2, "centre_eV": -1.71, "lower_mark_eV": null, "upper_mark_eV": -0.2}, "La 4f": {"electrons_per_atom": 0.1, "centre_eV": -1.69, "lower_mark_eV": -4.4, "upper_mark_eV": -0.2}, "Y 4d": {"electrons_per_atom": 2.1, "centre_eV": -1.83, "lower_mark_eV": null, "upper_mark_eV": -0.2}, "Sb 5s": {"electrons_per_atom": 1.5, "centre_eV": -9.54, "lower_mark_eV": -10.0, "upper_mark_eV": -8.6}, "Sb 5p": {"electrons_per_atom": 3.6, "centre_eV": -2.85, "lower_mark_eV": -4.0, "upper_mark_eV": -1.7}}, "states_at_the_fermi_level_per_eV_per_atom": 0.74, "mean_states_per_eV_per_atom_in_ranges_from_the_fermi_level": {"−1.5 to 0 eV": 0.52, "−0.3 to 0 eV": 0.83, "0 to 0.3 eV": 0.73, "0 to 1.5 eV": 0.95}, "shares_at_the_fermi_level_percent": {"La 5d": 47, "Y 4d": 38, "Sb 5p": 4, "La 4f": 4, "the rest": 8}, "states_at_the_fermi_level_per_eV_per_atom_of_its_element": {"La 5d": 0.93, "La 4f": 0.074, "Y 4d": 1.12, "Sb 5s": 0.007, "Sb 5p": 0.081}}, "structure": {"cell": {"a": 9.301, "c": 6.542}, "sites": [["La", "6g", 0.2507, 0, 0.25], ["Y", "4d", "1/3", "2/3", 0], ["Sb", "6g", 0.6068, 0, 0.25]], "relaxed_in": "r²SCAN+rVV10", "starting_structure": "a calculated one from the Alexandria database"}, "ground_state": {"method": "r²SCAN+rVV10", "program": "our DFT code", "energy_above_hull_meV_per_atom": 33, "magnetic_order": "antiferromagnetic", "kind_of_order_is_decided_in_this_method": false}, "notes_on_the_results": {"notes": ["Part of La 5d lies far down, among the s bands, which pull its lower mark down to −5.9 eV, so that isn't given as a value.", "Part of Y 4d lies far down, among the s bands, which pull its lower mark down to −6.0 eV, so that isn't given as a value.", "Within 1.5 eV of the Fermi level the density of states, per eV and atom and averaged over about 0.1 eV, is highest (1.41) at the upper end of that range. Within 1.5 eV of the Fermi level it is lowest (0.030) at −1.15 eV.", "The remaining notes are on the crystal's structure and ground state.", "The magnetic order is undecided, since the lowest states are too close to rank with confidence. DFT often gives a metal weak moments that the real one lacks, so this one's may not be real."]}, "run_times": {"this_property": ["Our DFT code, r²SCAN+rVV10 single point with density of states (32 atoms, 72 k-points, 280-point k-mesh for the density of states, spin-polarised): 13 min on 16 vCPUs (AMD EPYC)."]}}